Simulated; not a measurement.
{"formula": "SrCaF4", "space_group": "R-3m", "property": "point defect", "of": {"defect": "Li on Sr's site"}, "method": {"name": "r²SCAN supercell at one k-point, searched from several starting structures in PBEsol, corrected for its size, and set against HSE06's band edges", "program": "VASP 6.6.1, with our DFT code for the band edges and the permittivity, and pydefect 0.10.1 for the correction", "known_error": "Twenty-four acceptors' levels were 0.26 eV from measured ones on average, and mostly too deep, and localised holes were up to 0.8 eV too deep; formation energies were 0.5 eV off for Schottky and Frenkel pairs, nearly all in halides, and a like calculation of neutral oxygen vacancies was 0.8 eV off."}, "notes": ["Charges from +3 to −1 were calculated, in a supercell of 66 atoms whose images lie 10.5 Å apart. There, at one mean-value k-point, away from Γ, VASP relaxed 20 defect structures with PBEsol, and then, with r²SCAN, the best at each charge that the defect held. A relaxation stops, often at its first step in the second functional, once it is predicted to gain under 4 meV more in the first or 8 meV in the second, and that gain is counted. One that runs out of steps may have up to 50 meV left. The size correction (after Kumagai and Oba) uses a static permittivity of 6.8 to 7.6 by axis.", "The remaining notes are on the crystal's structure and ground state.", "The gap of a halide in r²SCAN is typically 25 to 35% too narrow, by our tests."], "caution": "Some of these results are doubtful; see the notes after them.", "structure": {"cell": {"a": 3.979, "c": 19.408}, "sites": [["Sr", "3a", 0, 0, 0], ["Ca", "3b", 0, 0, 0.5], ["F", "6c", 0, 0, 0.1292], ["F", "6c", 0, 0, 0.3794]], "relaxed_in": "r²SCAN", "starting_structure": "a calculated one from the Alexandria database"}, "values": {"host_band_gap_eV": 9.04, "stable_charges": [0, -1], "further_charges_may_be_stable": true, "transition_levels": [{"charges": "0/-1", "above_valence_band_eV": 3.01, "below_conduction_band_eV": 6.03, "kind": "hole localised at the defect"}], "formation_energy_with_fermi_level_at_valence_band_top_eV": {"0": 0.74, "-1": 3.75}, "formation_energy_with_fermi_level_in_mid_gap_eV": -0.77, "growth_for_these_energies": {"favours_the_defect": "most", "chemical_potentials_from_elements_at_0_K_eV": {"Li": -5.25, "Sr": -10.54}, "in_equilibrium_with": ["the phases into which the crystal would decompose, in its place", "F₂ gas at 1000 K and 1 bar", "solid SrF₂ from the Materials Project", "solid LiF from the Materials Project"]}, "unpaired_electrons": {"0": 1, "-1": 0}, "capture_of_a_carrier": {"charge_before": 0, "captures": "electron", "zero_phonon_line_eV": 6.03, "relaxation_energy_eV": 3.27, "mean_phonon_energy_meV": 39, "huang_rhys_factor": 84.1, "classical_barrier_to_nonradiative_capture_eV": 0.58, "emission_peak_if_radiative_eV": 2.76, "emission_width_at_300_K_eV": 1.05}}, "ground_state": {"method": "r²SCAN", "program": "our DFT code", "energy_above_hull_meV_per_atom": 15, "magnetic_order": "none"}, "notes_on_the_results": {"notes": ["Aligned by the mean electrostatic potential, HSE06's valence-band top lies 1.04 eV below r²SCAN's, and its conduction-band bottom 0.37 eV above r²SCAN's, whose gap is 7.62 eV with the supercell's settings. Unless it is said below, a deep level stays put while those edges move, so its depth changes by that edge's shift.", "At the level (0/−1) the hole is localised on a single F (one with 3 Ca and 1 Li neighbours). Its energy is taken from the orbital that it empties, in the distorted cell with that orbital filled, since r²SCAN would spread it out, and moves with the valence-band top from r²SCAN to HSE06. It isn't known whether the defect can turn positive, since no starting structure put a second hole into the first one's distortion.", "At a charge of −1, it has 5 F at 1.91 to 2.63 Å, where Sr had 8 F at 2.47 to 2.51 Å (of which 3 F are now 2.96 to 3.51 Å away), and lies 0.7 Å off the site. At a charge of 0 the defect has the localised hole. 80% of its orbital is on one F, with 18% on another F nearby. The first F's bond to Li, of 1.91 Å, lengthens by 0.14 Å, and its 3 bonds to Ca, of 2.38 Å, lengthen by between 0.41 and 0.93 Å. The F moves 1.02 Å relative to those neighbours.", "These energies put the crystal 15 meV per atom above its competing phases of other formulas, which is within the functional's error, so it is taken as level with them, which narrows the chemical potentials' range or fixes them.", "At a charge of 0 the defect can capture an electron from the conduction-band bottom, which frees 6.03 eV. The atoms then move, by 8.4 amu^½ Å in mass-weighted distance, and give 3.27 eV to phonons, so the emission peaks at 2.76 eV. Of that relaxation, 0.68 eV is the correction for the cell's size, mostly for the ions' polarisation beyond it. The motion and its forces are only those within the cell. By the forces that set off that motion, the phonons' mean energy is 39 meV, and so the Huang–Rhys factor is 84. That makes the band 0.84 eV wide at half its height in the cold, and 1.05 eV at 300 K. The two states' parabolas cross 0.58 eV up, which is the classical barrier to capture without light. Any error in HSE06's gap passes into these energies. Stiff modes rule the phonons' mean energy, so the Huang–Rhys factor is a lower bound. In our tests in GaN, this method's emission peaks were 0.15 to 0.9 eV too low.", "By this method a hole also traps itself in the perfect crystal, by 2.08 eV, so no more than the rest of its depth binds it to the defect.", "With the Fermi level at the valence-band top, the formation energy is 2.06 eV at a charge of +1. By these runs that charge is never stable, and in a larger cell the defect may not keep it.", "F₂ is taken as no richer than at 1000 K and 1 bar, and all else is at 0 K. With the Fermi level less than 5.29 eV below the conduction-band bottom its energy is below zero, so it would form until it had pushed the Fermi level back.", "Only the nearest neighbours are listed, so longer bonds may be left out. HSE06 often makes so wide a gap too narrow, by a few tenths of an eV or, in the widest, by over 2 eV, so levels may lie further from one edge or both than is given, and one just inside the true gap may be missed. The edges' error also passes into the formation energies of charged states, and of those with a shallow or localised carrier.", "Another form of this crystal is 1 meV per atom lower, so this one may be unstable to a distortion that this supercell can't hold."]}, "run_times": {"this_property": ["Our DFT code, r²SCAN single point (6 atoms, 108 k-points): 5 s on 4 vCPUs (Intel Xeon).", "Our DFT code, HSE06 single point with band energies (6 atoms, 64 k-points, bands at 1 k-point): 9 s on 16 vCPUs (AMD EPYC).", "Our DFT code, r²SCAN single point with band energies (6 atoms, 256 k-points, bands at 4 k-points): 8 s on 4 vCPUs (Intel Xeon).", "Our DFT code, r²SCAN DFPT Γ-point phonons, permittivity and Born charges with their ground state (6 atoms, 108 k-points, further k-points of its own for the field's response): 30 s on 4 vCPUs (Intel Xeon).", "pydefect, finite-size charge corrections, 34 runs: 2 to 4 s each on 4 vCPUs (AMD EPYC), summing to 98 s.", "Its runs, timed or not, include those on the perfect crystal, and any on an element, but not those behind its hull of competing phases."]}}